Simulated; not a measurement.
{"title": "On α-AlF₃(01-12) with one added AlF₃ unit, one Al atom takes 3 CH₃COO in exchange for the surface's halide", "sort": "ligand exchange", "process": "A model of a step in thermal atomic layer etching. Materials and reagents are varied systematically, so this pair needn't be a known or workable etch.", "surface": "α-AlF₃(01-12) with one added AlF₃ unit. The reacting atom is the added Al. It starts with 5 F as neighbours, of which 1 F is terminal.", "notation": "Each energy is that of its equation's right side less the left, so it's negative where energy is released. What isn't in square brackets is a gas.", "series": [{"series": "On fluorides and fluorinated surfaces, a metal atom takes 3 CH₃COO in exchange for the surface's halide", "what_changes": "the surface", "here": "α-AlF₃(01-12) with one added AlF₃ unit"}, {"series": "On surfaces of AlF₃, a metal atom takes 3 CH₃COO in exchange for the surface's halide", "what_changes": "the face or the site", "here": "α-AlF₃(01-12) with one added AlF₃ unit"}, {"series": "On α-AlF₃(01-12) with one added AlF₃ unit, one Al atom takes 3 of an anionic ligand in exchange for the surface's halide", "what_changes": "the ligand", "here": "CH₃COO"}, {"series": "On α-AlF₃(01-12) with one added AlF₃ unit, one Al atom takes one CH₃COO after another", "what_changes": "their number", "here": 3}, {"series": "On fluorides and fluorinated surfaces, a metal atom takes as many CH₃COO as its valence", "what_changes": "the surface", "here": "α-AlF₃(01-12) with one added AlF₃ unit"}], "method": {"slab": "The slab was cut from the crystal, at r²SCAN+rVV10's lattice, as a stoichiometric and nonpolar one whose ending the learned potential PET-MAD chose. Both its sides were relaxed in r²SCAN+rVV10 before its lowest atoms were held. One formula unit was then put on top, in the lowest place that the potential found, as a model of a rough surface. For this record DFT relaxed all but the 56 held atoms of the slab's 196 (Al₄₉F₁₄₇), in a periodic cell of 13.87 by 13.87 Å at 88° (1.92 nm²) that is 32.5 Å high.", "dft": "Plane-wave PAW DFT in our DFT code, with a cutoff of 570 eV (around which the plane waves fade out), the Γ point alone, Gaussian smearing of 0.02 eV and a dipole correction. Each gas is one molecule in a box, at the same cutoff. Structures were converged on r²SCAN+rVV10's own forces, to 0.03 eV/Å unless a doubt says otherwise, by our optimiser, in which a learned potential only chooses the next point. Each energy is then a single point with a search for lower electronic states, magnetic ones included. The values in HSE06-D3(BJ), rev-vdW-DF2, RPBE and ωB97M-V are such single points on r²SCAN+rVV10's structures, and not those methods' own minima or saddles. RPBE has no dispersion term, so can put a state that dispersion binds, as it does a large adsorbed molecule, far too high.", "search": "Each changed surface was searched with the potential PET-MAD-S 1.6, learned from r²SCAN without spin, with D3(BJ) added, in 432 to 480 relaxations from random starts, short hot dynamics, ligands placed anew and hops of anions. Only forms in which every ligand is whole and bonded to the reacting atom, and no other metal atom has moved by over 1.6 Å, were counted. Those counts include a deeper search, from new starts and with more moves of anions, for the surface with 2 CH₃COO on its Al atom and 2 F fewer, the surface with 3 CH₃COO on its Al atom and 3 F fewer and the surface without its Al atom and 3 F. The vacancy was also searched without the limit on moves, which gained 0.1 eV at most. Molecules' shapes and spins were searched with the learned potential OrbMol-v2. DFT relaxed the lowest one or few of each, and its own lowest is given. A lower form may exist.", "crystal": "The bulk crystal is AlF₃ in the space group R-3c, relaxed in r²SCAN+rVV10, with a 5×5×5 mesh of k-points."}, "known_errors": ["This sort missed our check against the temperatures at which chlorosilanes and TiCl₄ begin to etch fluoride powders, which tests only an order. Over 17 cases, the energy of an atom's whole removal from one flat face in r²SCAN+rVV10 put 28 of 38 like pairs (74%) in the measured order, where the mark was 75% and chance gives 50%. Those cases rest on seven slabs, and no other ligand or sort of surface was tested.", "A search with twice the effort and another seed led DFT to a form of one of the changed surfaces over 0.1 eV lower in 11 of 46 repeated cases (by up to 1.33 eV). Those repeats were made without any deeper search. On halides, slabs with 1.5 to 2.1 times the atoms changed 12 cases' energies by 0.076 eV on average (2.1% of their mean size), and by at most 0.22. VASP, on the same structures and where it found the same total moments, changed 26 cases' energies by 0.035 eV on average (1.3% of their mean size), and by at most 0.18. A finer k-mesh changed 24 cases' energies by 0.007 eV on average (0.2% of their mean size), and by at most 0.08.", "With two or more ligands on the atom, one search alone can miss a far lower form. ", "Molecules and crystals passed our check of the changes between like cases, against measured or tabulated enthalpies, which include the vibrations that these energies lack. r²SCAN+rVV10's mean errors, with their shares of the enthalpies' mean size, were 0.17 eV (5%) for 19 sublimations of halides, 0.10 eV (9%) for 13 gaseous dimers and adducts, 0.31 eV (33%) for 9 gas reactions that each exchange two to four F for Cl (half of it from InF₃ alone) and 0.33 eV (35%) for 4 reactions that form gaseous acetylacetonates. In the first two groups its values mostly lie above the enthalpies. On r²SCAN+rVV10's structures the four shares were 4, 8, 50 and 52% in HSE06-D3(BJ); 11, 10, 39 and 46% in rev-vdW-DF2; 43, 42, 41 and 53% in RPBE; 4, 5, 35 and 24% in ωB97M-V.", "Energies are electronic ones, extrapolated to no smearing, with no zero-point, thermal or entropy terms and no spin–orbit coupling. They hold for this slab and coverage, and the slab's size wasn't varied for this case.", "These are differences between minima. No barrier was calculated, nor any decomposition of the ligands, and each gas is the one written molecule, though some would condense or form larger ones."], "doubts": ["Some of these results are doubtful; see the notes after them."], "values": [{"quantity": "energy to take up the last ligand from its acid", "definition": "[the surface with 2 CH₃COO on its Al atom and 2 F fewer] + CH₃COOH → [the surface with 3 CH₃COO on its Al atom and 3 F fewer] + HF", "eV": {"r²SCAN+rVV10": 0.19, "HSE06-D3(BJ)": 0.13, "rev-vdW-DF2": 0.16, "RPBE": 0.63, "ωB97M-V": 0.11}, "agreement": "The 4 methods with dispersion agree on the sign, and span 0.08 eV, or 42% of r²SCAN+rVV10's value. RPBE, without dispersion, has the same sign as r²SCAN+rVV10."}, {"quantity": "energy for the atom to leave with its ligands", "definition": "[the surface with 3 CH₃COO on its Al atom and 3 F fewer] → [the surface without its Al atom and 3 F] + Al(CH₃COO)₃", "eV": {"r²SCAN+rVV10": 4.25, "HSE06-D3(BJ)": 4.04, "rev-vdW-DF2": 3.74, "RPBE": 1.77, "ωB97M-V": 4.25}, "agreement": "The 4 methods with dispersion agree on the sign, and span 0.51 eV, or 12% of r²SCAN+rVV10's value. RPBE, without dispersion, has the same sign as r²SCAN+rVV10."}, {"quantity": "energy for the atom to leave as its plain halide", "definition": "[the starting surface] → [the surface without its Al atom and 3 F] + AlF₃", "eV": {"r²SCAN+rVV10": 3.51, "HSE06-D3(BJ)": 3.19, "rev-vdW-DF2": 2.85, "RPBE": 1.82, "ωB97M-V": 3.32}, "agreement": "The 4 methods with dispersion agree on the sign, and span 0.66 eV, or 19% of r²SCAN+rVV10's value. RPBE, without dispersion, has the same sign as r²SCAN+rVV10."}, {"quantity": "energy of the whole removal from this site", "definition": "[the starting surface] + 3 CH₃COOH → [the surface without its Al atom and 3 F] + Al(CH₃COO)₃ + 3 HF", "eV": {"r²SCAN+rVV10": 3.07, "HSE06-D3(BJ)": 2.78, "rev-vdW-DF2": 2.62, "RPBE": 1.99, "ωB97M-V": 2.89}, "agreement": "The 4 methods with dispersion agree on the sign, and span 0.45 eV, or 15% of r²SCAN+rVV10's value. RPBE, without dispersion, has the same sign as r²SCAN+rVV10."}, {"quantity": "energy of the whole removal from the bulk crystal", "definition": "[one Al atom's share of the bulk crystal] + 3 CH₃COOH → Al(CH₃COO)₃ + 3 HF", "eV": {"r²SCAN+rVV10": 2.99, "HSE06-D3(BJ)": 2.73, "rev-vdW-DF2": 2.6, "RPBE": 1.98, "ωB97M-V": 2.83}, "agreement": "The 4 methods with dispersion agree on the sign, and span 0.39 eV, or 13% of r²SCAN+rVV10's value. RPBE, without dispersion, has the same sign as r²SCAN+rVV10."}], "notes": ["With 2 CH₃COO, the Al atom has moved 4.3 Å from its site.", "In the search for the surface with 3 CH₃COO on its Al atom and 3 F fewer, the learned potential met a form 0.62 eV below its own lowest, in which a ligand was no longer bonded to the reacting atom, and which DFT didn't calculate. That form was passed over, so the state may be metastable.", "With 3 CH₃COO, the Al atom has moved 3.5 Å from its site, and is already partly removed."], "states": {"about": "All of these are r²SCAN+rVV10's, unless a key names another method. An atom's number is its place in the cell, and a bonded neighbour is any atom within about 1.3 times the sum of the covalent radii. A slab's gap and edges are those of the whole thin slab at its k-points, surface states and underside included, so they aren't the material's own. Where a molecule has no bound empty level, its LUMO is a state of its box. The dipole is the whole cell's, and is positive where its positive end is on top. Numbers differ from state to state. Positions are those of the reacting atom, its ligands and their bonded neighbours, or of the atoms around a vacancy, with the vacuum along +z.", "each": [{"state": "the starting surface", "formula": "Al₄₉F₁₄₇", "bonded_neighbours_Å": {"Al193": "F195 1.63, F181 1.83, F196 1.84, F194 1.84, F183 1.85"}, "bonds_that_tie_it_to_the_surface_Å": {"Al193": [1.83, 1.84, 1.84, 1.85]}, "bader_charges_e": {"Al193": 2.64}, "gap_eV": {"r²SCAN+rVV10": 6.67, "HSE06-D3(BJ)": 8.11}, "band_edges_from_the_vacuum_eV": {"r²SCAN+rVV10": {"highest_filled": -9.94, "lowest_empty": -3.27}, "HSE06-D3(BJ)": {"highest_filled": -11.13, "lowest_empty": -3.02}}, "dipole_e_Å": 0.18, "positions_Å": "F181 3.50 0.83 16.38; F183 1.04 3.36 16.57; Al193 2.30 2.06 16.99; F194 1.07 0.82 16.41; F195 2.34 2.02 18.61; F196 3.59 3.25 16.41"}, {"state": "the surface with 2 CH₃COO on its Al atom and 2 F fewer", "formula": "Al₄₉C₄H₆O₄F₁₄₅", "other_starts_relaxed_by_dft_lie_higher_by_eV": [0.14, 0.15, 0.28, 0.44], "bonded_neighbours_Å": {"Al193": "F170 1.64, F183 1.82, F178 1.87, O198 1.79, O202 1.85"}, "bonds_that_tie_it_to_the_surface_Å": {"Al193": [1.82, 1.87]}, "ligands'_bonds_to_metal_atoms_Å": ["CH₃COO: O195–Al47 1.81, O198–Al193 1.79", "CH₃COO: O202–Al193 1.85, O205–Al45 1.81"], "rise_from_its_starting_place_Å": 0.56, "bader_charges_e": {"Al193": 2.64, "O195": -1.37, "O198": -1.4, "O202": -1.36, "O205": -1.39, "sum over the ligands": -1.68}, "gap_eV": {"r²SCAN+rVV10": 6.12, "HSE06-D3(BJ)": 7.35}, "dipole_e_Å": 1.09}, {"state": "the surface with 3 CH₃COO on its Al atom and 3 F fewer", "formula": "Al₄₉C₆H₉O₆F₁₄₄", "other_starts_relaxed_by_dft_lie_higher_by_eV": [0.02, 0.04, 0.07], "bonded_neighbours_Å": {"Al191": "F193 1.64, O204 1.75, O194 1.76, O208 1.80"}, "bonds_that_tie_it_to_the_surface_Å": {"Al191": "none"}, "ligands'_bonds_to_metal_atoms_Å": ["CH₃COO: O194–Al191 1.76, O197–Al44 1.85", "CH₃COO: O201–Al34 1.83, O204–Al191 1.75", "CH₃COO: O208–Al191 1.80, O211–Al45 1.81"], "rise_from_its_starting_place_Å": 1.94, "bader_charges_e": {"Al191": 2.61, "O194": -1.4, "O197": -1.38, "O201": -1.36, "O204": -1.41, "O208": -1.37, "O211": -1.38, "sum over the ligands": -2.52}, "gap_eV": {"r²SCAN+rVV10": 6.0, "HSE06-D3(BJ)": 7.4}, "band_edges_from_the_vacuum_eV": {"r²SCAN+rVV10": {"highest_filled": -8.78, "lowest_empty": -2.79}, "HSE06-D3(BJ)": {"highest_filled": -9.74, "lowest_empty": -2.34}}, "dipole_e_Å": 1.29, "positions_Å": "Al34 4.07 3.82 14.71; Al44 0.73 7.31 14.78; Al45 0.59 3.83 14.81; Al191 1.96 4.95 18.92; F193 2.49 4.67 20.45; O194 1.78 6.67 18.63; C195 1.46 7.43 17.66; C196 1.48 8.89 17.92; O197 1.11 6.94 16.55; H198 2.21 9.35 17.26; H199 1.75 9.09 18.95; H200 0.51 9.33 17.68; O201 4.59 3.43 16.42; C202 4.13 3.62 17.56; C203 4.86 3.04 18.71; O204 3.04 4.28 17.71; H205 5.92 3.25 18.59; H206 4.74 1.95 18.65; H207 4.48 3.40 19.67; O208 0.32 4.23 18.76; C209 -0.26 3.99 17.65; C210 -1.68 3.54 17.68; O211 0.37 4.16 16.58; H212 -1.99 3.27 18.68; H213 -2.30 4.39 17.36; H214 -1.84 2.69 17.01"}, {"state": "CH₃COOH", "formula": "C₂H₄O₂", "bonded_neighbours_Å": {"H1": "O2 0.97"}, "bader_charges_e": {"H1": 0.59, "O5": -1.23}}, {"state": "HF", "formula": "HF", "bonded_neighbours_Å": {"H1": "F2 0.92"}, "bader_charges_e": {"H1": 0.72, "F2": -0.72}}, {"state": "the surface without its Al atom and 3 F", "formula": "Al₄₈F₁₄₄", "bonded_neighbours_Å": {"F180": "Al35 1.66", "F192": "Al45 1.66", "Al45": "F192 1.66, F173 1.84, F169 1.84, F182 1.85, F174 1.86, F168 1.90", "Al34": "F150 1.73, F173 1.76, F149 1.76, F148 1.76, F152 1.76", "Al47": "F146 1.73, F65 1.75, F169 1.76, F145 1.76, F175 1.76", "F182": "Al16 1.76, Al45 1.85", "Al16": "F101 1.73, F102 1.75, F100 1.76, F182 1.76, F103 1.76"}, "gap_eV": {"r²SCAN+rVV10": 6.76, "HSE06-D3(BJ)": 8.2}, "dipole_e_Å": 0.0, "positions_Å": "Al16 -2.95 3.88 14.53; Al34 3.98 3.88 14.53; Al45 0.55 3.86 14.92; Al47 0.38 0.41 14.53; F180 3.59 0.81 16.50; F182 -1.21 4.09 14.41; F192 0.24 4.27 16.49"}, {"state": "Al(CH₃COO)₃", "formula": "AlC₆H₉O₆", "bonded_neighbours_Å": {"Al1": "O2 1.91, O12 1.91, O16 1.91, O19 1.92, O9 1.92, O5 1.92, C10 2.25, C3 2.25, C17 2.26"}, "bader_charges_e": {"Al1": 2.58, "O2": -1.33, "O5": -1.33, "O9": -1.33, "O12": -1.33, "O16": -1.33, "O19": -1.33}, "homo_lumo_gap_eV": {"r²SCAN+rVV10": 6.48, "HSE06-D3(BJ)": 7.86}, "positions_Å": "Al1 8.79 10.17 10.18; O2 7.61 8.72 10.59; C3 8.61 8.11 11.08; C4 8.47 6.77 11.70; O5 9.72 8.72 11.03; H6 7.99 6.88 12.67; H7 7.82 6.14 11.08; H8 9.44 6.31 11.84; O9 7.48 11.52 9.82; C10 7.61 11.89 11.03; C11 6.85 13.04 11.60; O12 8.45 11.23 11.73; H13 6.44 12.76 12.56; H14 6.07 13.36 10.92; H15 7.55 13.86 11.77; O16 9.20 9.69 8.37; C17 10.17 10.51 8.42; C18 11.10 10.70 7.28; O19 10.32 11.13 9.53; H20 11.92 9.98 7.39; H21 10.60 10.50 6.34; H22 11.53 11.70 7.30"}, {"state": "AlF₃", "formula": "AlF₃", "bonded_neighbours_Å": {"Al1": "F4 1.63, F3 1.63, F2 1.63"}, "bader_charges_e": {"Al1": 2.6, "F4": -0.87}}]}, "notes_on_the_results": {"doubts": ["In the surface with 3 CH₃COO on its Al atom and 3 F fewer no anion ties that atom to the surface, and AlC₆H₉O₆F is held as an anion, with a Bader charge of -0.8. So that state is an ion pair, and not an adsorbed neutral molecule."]}, "run_times": ["r²SCAN+rVV10 relaxation in our DFT code, with the learned potential PET-MAD choosing the steps, 12 runs (192 to 214 atoms): 95 to 677 s each on 16 vCPUs (AMD EPYC, Intel Xeon).", "r²SCAN+rVV10 single point in our DFT code, with a search for lower electronic states, 12 runs (192 to 214 atoms): 101 to 394 s each on 16 vCPUs (AMD EPYC, Intel Xeon, Intel Xeon 6975P-C).", "search for low forms with the learned potential PET-MAD and D3(BJ), 9 runs (192 to 214 atoms): 3,028 to 7,269 s each on 16 vCPUs (AMD EPYC).", "search for low forms with the learned potential PET-MAD and D3(BJ) (196 atoms): 4,768 s on 32 vCPUs (AMD EPYC).", "rev-vdW-DF2 single point in our DFT code, with a search for lower electronic states, 5 runs (192 to 214 atoms): 75 to 165 s each on 16 vCPUs (AMD EPYC, Intel Xeon).", "RPBE single point in our DFT code, with a search for lower electronic states, 5 runs (192 to 214 atoms): 62 to 93 s each on 16 vCPUs (AMD EPYC, Intel Xeon).", "HSE06-D3(BJ) single point in our DFT code, with a search for lower electronic states (196 atoms): 17 s on one H200.", "ωB97M-V single point in our DFT code, with a search for lower electronic states (196 atoms): 52 s on one H200.", "HSE06-D3(BJ) single point in our DFT code, with a search for lower electronic states, 2 runs (208 to 214 atoms): 22 to 24 s each on one H100.", "ωB97M-V single point in our DFT code, with a search for lower electronic states, 2 runs (208 to 214 atoms): 63 to 69 s each on one H100.", "search for a molecule's low forms with the learned potential OrbMol-v2, 4 runs (2 to 22 atoms): 14 to 65 s each on 8 vCPUs (AMD EPYC, Intel Xeon).", "r²SCAN+rVV10 relaxation of a molecule in our DFT code, with the learned potential OrbMol-v2 choosing the steps, 4 runs (2 to 22 atoms): 12 to 75 s each on 16 vCPUs (AMD EPYC, Intel Xeon).", "r²SCAN+rVV10 single point of a molecule in our DFT code, with a search for lower electronic states, 3 runs (2 to 8 atoms): 29 to 40 s each on 8 vCPUs (AMD EPYC).", "rev-vdW-DF2 single point of a molecule in our DFT code, with a search for lower electronic states, 3 runs (2 to 8 atoms): 18 to 25 s each on 8 vCPUs (AMD EPYC).", "RPBE single point of a molecule in our DFT code, with a search for lower electronic states, 3 runs (2 to 8 atoms): 9 to 12 s each on 8 vCPUs (AMD EPYC).", "HSE06-D3(BJ) single point of a molecule in our DFT code, with a search for lower electronic states, 3 runs (2 to 8 atoms): 19 to 28 s each on 8 vCPUs (AMD EPYC).", "ωB97M-V single point of a molecule in our DFT code, with a search for lower electronic states, 3 runs (2 to 8 atoms): 63 to 117 s each on 8 vCPUs (AMD EPYC).", "HSE06-D3(BJ) single point in our DFT code, with a search for lower electronic states, 2 runs (192 atoms): 418 to 428 s each on 16 vCPUs (AMD EPYC).", "ωB97M-V single point in our DFT code, with a search for lower electronic states, 2 runs (192 atoms): 1,727 to 2,219 s each on 16 vCPUs (AMD EPYC).", "r²SCAN+rVV10 single point of a molecule in our DFT code, with a search for lower electronic states (22 atoms): 110 s on 16 vCPUs (Intel Xeon).", "rev-vdW-DF2 single point of a molecule in our DFT code, with a search for lower electronic states (22 atoms): 52 s on 16 vCPUs (Intel Xeon).", "RPBE single point of a molecule in our DFT code, with a search for lower electronic states (22 atoms): 26 s on 16 vCPUs (Intel Xeon).", "HSE06-D3(BJ) single point of a molecule in our DFT code, with a search for lower electronic states (22 atoms): 84 s on 16 vCPUs (Intel Xeon).", "ωB97M-V single point of a molecule in our DFT code, with a search for lower electronic states (22 atoms): 206 s on 16 vCPUs (Intel Xeon).", "r²SCAN+rVV10 single point of the bulk crystal in our DFT code, with a search for lower electronic states (8 atoms): 4 s on 16 vCPUs (AMD EPYC).", "rev-vdW-DF2 single point of the bulk crystal in our DFT code, with a search for lower electronic states (8 atoms): 4 s on 16 vCPUs (AMD EPYC).", "RPBE single point of the bulk crystal in our DFT code, with a search for lower electronic states (8 atoms): 3 s on 16 vCPUs (AMD EPYC).", "HSE06-D3(BJ) single point of the bulk crystal in our DFT code, with a search for lower electronic states (8 atoms): 42 s on 16 vCPUs (AMD EPYC).", "ωB97M-V single point of the bulk crystal in our DFT code, with a search for lower electronic states (8 atoms): 23 s on one H200."]}